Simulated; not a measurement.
{"formula": "Ca4MgAg", "space_group": "P4/mmm", "property": "relaxed structure and formation energy", "method": {"name": "r²SCAN", "program": "dft", "known_error": "On alloys and other crystals with few anions or none in our tests, it missed measured formation enthalpies by 0.05 eV per atom and volumes by 1.5% on average. Its competing phases and elements may have used any of our builds. Put on one zero, their energies agreed within 0.13 meV per atom in nine of ten, but about one magnetic run in fifty ended in another state."}, "notes": ["A learned potential took the relaxation's first steps, and DFT finished it. No distortion of lower symmetry was looked for, except any that an order of spins or orbitals brings, so the crystal may be unstable against one.", "The hull is built from a list of measured and predicted phases of these elements, in the same method. Most of those were relaxed by a learned potential and then loosely by DFT, which in a few left the potential's cell as it was.", "In our tests the cohesive energies of 22 transition metals missed by 0.4 eV per atom on average, and a compound carries its elements' errors in proportion.", "The states at the Fermi level are averaged over about 0.1 eV.", "A label such as Ca1 counts that element's sites, in the structure's order.", "The formation energy is relative to fcc Ca, hcp Mg and fcc Ag."], "structure": {"cell": {"a": 3.788, "c": 13.779}, "sites": [["Ca", "2g", 0, 0, 0.3713], ["Ca", "2h", 0.5, 0.5, 0.1555], ["Mg", "1a", 0, 0, 0], ["Ag", "1d", 0.5, 0.5, 0.5]], "relaxed_in": "r²SCAN", "before_relaxation": {"source": "a calculated one from the Alexandria database", "space_group": "P4/mmm", "cell": {"a": 3.828, "c": 13.395}, "sites": [["Ca", "2g", 0, 0, 0.3677], ["Ca", "2h", 0.5, 0.5, 0.1551], ["Mg", "1a", 0, 0, 0], ["Ag", "1d", 0.5, 0.5, 0.5]]}}, "values": {"formation_energy_eV_per_atom": -0.117, "energy_above_hull_meV_per_atom": 38, "cohesive_energy_eV_per_atom": 2.27, "band_gap_eV": 0.0, "states_at_fermi_level_per_eV_per_atom": 0.91, "unenhanced_sommerfeld_coefficient_mJ_per_K2_per_mol_of_atoms": 2.15, "density_g_per_cm3": 2.46, "volume_Å3_per_atom": 32.96, "magnetic_order": "none", "dimensions_of_bonding": 3, "is_polar": false, "nearest_neighbours_Å": {"Ca–Ag": 3.21, "Ca–Mg": 3.43}, "neighbours": {"Ca1": "4 Ag at 3.21 Å and 9 Ca (1 at 3.55, 4 at 3.79 and 4 at 4.00 Å)", "Ca2": "4 Mg at 3.43 Å and 8 Ca (4 at 3.79 and 4 at 4.00 Å)", "Mg": "8 Ca at 3.43 Å", "Ag": "8 Ca at 3.21 Å [cube]"}, "shortest_distances_of_other_pairs_Å": {"Mg–Mg": 3.79, "Ag–Ag": 3.79}, "lowest_mixture_of_other_formulas": [{"formula": "Ca3Ag", "space_group": "Pnma", "share_of_atoms": 0.667, "formation_energy_eV_per_atom": -0.178, "structure_is_by_analogy": true}, {"formula": "CaMg2", "space_group": "P6_3/mmc", "share_of_atoms": 0.25, "formation_energy_eV_per_atom": -0.131, "structure_is_from": "the Materials Project"}, {"formula": "Ca", "share_of_atoms": 0.083}], "energy_above_that_mixture_meV_per_atom": 34}, "notes_on_the_results": {"notes": ["The crystal lies 38 meV per atom above another structure of this formula, one built by analogy with a form of Ca₄MgAu, in space group F-43m. That structure has a formation energy of −0.155 eV per atom and 33.6 Å³ per atom, and is listed with 24 atoms in its primitive cell. On its own mesh of k-points, that structure's gap is zero in r²SCAN.", "The relaxed crystal is itself among the listed phases, one from Alexandria.", "No lower state came from starting with parallel or opposed spins. The first, coarse run had moments, which died in the relaxation."]}, "run_times": {"relaxation_and_ground_state": ["The learned potential PET-MAD, first guess at the structure, which DFT may not use (6 atoms): 15 s on 4 vCPUs (AMD EPYC).", "r²SCAN single point, 10 runs: from 8 s (6 atoms, 200 k-points, light settings) to 42 s (12 atoms, 100 k-points, spin-polarised, light settings) on 4 vCPUs, summing to 3.7 min.", "r²SCAN relaxation, 3 runs (6 atoms): from 10 s (486 k-points, 5 steps) to 14 s (196 k-points, spin-polarised, 5 steps) on 16 vCPUs, summing to 36 s.", "r²SCAN single point with band energies (6 atoms, 256 k-points, bands at 130 k-points): 16 s on 4 vCPUs (AMD EPYC).", "Together these used 27 vCPU-minutes."]}}